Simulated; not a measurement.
{"formula": "C6H5AlO6P2", "space_group": "P2_1/c", "property": "relaxed structure and formation energy", "method": {"name": "r²SCAN+rVV10", "program": "dft", "known_error": "On molecular and organic crystals with hydrogen in our tests, none with a Hubbard U, it put 14 formation energies 0.1 eV per atom below their measured enthalpies, and made volumes 5% too small, on average. Its competing phases and elements may have used any of our builds. Put on one zero, their energies agreed within 0.13 meV per atom in nine of ten, but about one magnetic run in fifty ended in another state."}, "notes": ["DFT took every step of the relaxation. No distortion of lower symmetry was looked for, except any that an order of spins or orbitals brings, so the crystal may be unstable against one.", "The hull is built from a list of measured and predicted phases of these elements, in the same method. Most of those were relaxed by a learned potential and then loosely by DFT, which in a few left the potential's cell as it was.", "The formation energy leaves out zero-point energy, which matters with so much hydrogen.", "An organic compound can lie far above the hull and still keep, since its bonds change only over high barriers.", "The groups are judged by their atoms' distances, and leave out bonds to metals.", "A label such as H1 counts that element's sites, in the structure's order.", "Our list of phases has no other structure of this formula, so none was compared.", "The gap in r²SCAN+rVV10 is typically 20 to 30% too narrow, by our tests."], "structure": {"cell": {"a": 9.838, "b": 8.684, "c": 9.923, "beta": 105.18}, "sites": [["Al", "4e", 0.0183, 0.0926, 0.3222], ["H", "4e", 0.1726, 0.7171, 0.5818], ["H", "4e", 0.295, 0.1112, 0.9843], ["H", "4e", 0.3737, 0.5062, 0.2532], ["H", "4e", 0.3769, 0.0089, 0.2564], ["H", "4e", 0.4568, 0.6167, 0.5275], ["C", "4e", 0.3206, 0.1951, 0.6247], ["C", "4e", 0.3674, 0.1968, 0.0428], ["C", "4e", 0.4123, 0.0814, 0.6948], ["C", "4e", 0.3999, 0.6912, 0.8885], ["C", "4e", 0.4482, 0.5795, 0.8112], ["C", "4e", 0.4936, 0.6992, 0.4635], ["P", "4e", 0.1399, 0.2016, 0.6283], ["P", "4e", 0.2181, 0.7007, 0.8873], ["O", "4e", 0.0516, 0.2069, 0.4769], ["O", "4e", 0.1095, 0.0605, 0.7072], ["O", "4e", 0.1151, 0.1496, 0.2009], ["O", "4e", 0.1365, 0.7282, 0.2494], ["O", "4e", 0.1636, 0.5434, 0.9115], ["O", "4e", 0.2176, 0.684, 0.5092]], "relaxed_in": "r²SCAN+rVV10", "before_relaxation": {"source": "a measured one from the Crystallography Open Database", "space_group": "P2_1/c", "cell": {"a": 9.878, "b": 8.764, "c": 10.109, "beta": 105.54}, "sites": [["Al", "4e", 0.0171, 0.0972, 0.318], ["H", "4e", 0.205, 0.744, 0.57], ["H", "4e", 0.298, 0.1308, 0.9927], ["H", "4e", 0.3724, 0.5032, 0.242], ["H", "4e", 0.3909, 0.007, 0.2676], ["H", "4e", 0.4619, 0.6213, 0.5051], ["C", "4e", 0.3195, 0.1922, 0.6289], ["C", "4e", 0.3638, 0.2019, 0.0471], ["C", "4e", 0.4074, 0.0752, 0.6936], ["C", "4e", 0.4079, 0.6871, 0.8849], ["C", "4e", 0.4537, 0.5723, 0.8124], ["C", "4e", 0.4964, 0.6992, 0.4558], ["P", "4e", 0.1344, 0.1956, 0.624], ["P", "4e", 0.2162, 0.6913, 0.8818], ["O", "4e", 0.0474, 0.2105, 0.4746], ["O", "4e", 0.1062, 0.0546, 0.7009], ["O", "4e", 0.1141, 0.1522, 0.1953], ["O", "4e", 0.1379, 0.7259, 0.2546], ["O", "4e", 0.165, 0.532, 0.8965], ["O", "4e", 0.2178, 0.6988, 0.5035]]}}, "values": {"formation_energy_eV_per_atom": -1.168, "energy_above_hull_meV_per_atom": 106, "cohesive_energy_eV_per_atom": 5.46, "band_gap_eV": 4.24, "gap_is_direct": true, "least_direct_gap_eV": 4.24, "density_g_per_cm3": 2.13, "volume_Å3_per_atom": 10.23, "magnetic_order": "none", "covalent_groups_of_non_metals_per_formula_unit": {"C6H5O6P2": 1}, "dimensions_of_bonding": 3, "is_polar": false, "nearest_neighbours_Å": {"H–O": 0.98, "H–C": 1.08, "C–C": 1.39, "P–O": 1.51, "Al–O": 1.79}, "neighbours": {"Al": "5 O at 1.79 to 1.91 Å [AlO₅ trigonal bipyramid]", "H1": "1 O at 0.98 Å, facing 1 O at 1.85 Å (O–H···O 164°)", "H2, H3, H4 and H5": "1 C at 1.08 to 1.09 Å", "C1 and C4": "2 C at 1.39 to 1.40 Å (120° apart) and 1 P at 1.79 Å", "C2, C3, C5 and C6": "1 H at 1.08 to 1.09 Å and 2 C at 1.39 to 1.40 Å (C–C–C 120°)", "P1 and P2": "3 O at 1.51 to 1.57 Å and 1 C at 1.79 Å", "O1, O2, O3, O4 and O5": "1 P at 1.51 to 1.53 Å and 1 Al at 1.79 to 1.91 Å (P–O–Al 137 to 140°)", "O6": "1 H at 0.98 Å and 1 P at 1.57 Å"}, "shortest_distances_of_other_pairs_Å": {"Al–Al": 3.98}, "lowest_mixture_of_other_formulas": [{"formula": "CH4", "space_group": "I-43m", "share_of_atoms": 0.312, "formation_energy_eV_per_atom": -0.258, "structure_is_from": "the Materials Project"}, {"formula": "AlP3O9", "space_group": "Cc", "share_of_atoms": 0.26, "formation_energy_eV_per_atom": -2.591, "structure_is_from": "the Materials Project"}, {"formula": "C", "share_of_atoms": 0.237}, {"formula": "AlPO4", "space_group": "P3_221", "share_of_atoms": 0.18, "formation_energy_eV_per_atom": -2.888, "structure_is_from": "the Materials Project"}, {"formula": "P", "share_of_atoms": 0.01}], "energy_above_that_mixture_meV_per_atom": 106}, "measured": ["Measured at 295 K: a = 9.878 Å, b = 8.764 Å, c = 10.109 Å and β = 105.54° (Kinnibrugh et al., Crystal Growth & Design, 2014; COD 4511975). The relaxed volume is 3.0% smaller. In the measured cell, the relaxed fractional coordinates put every atom but H within 0.19 Å of its measured place, and every H within 0.44 Å. A measured place of H is often rough, above all where it was found with X-rays, which hardly see H and put it too near the atom that it is bonded to.", "Measured: volume 10.54 Å³/atom (295 K, diffraction)."], "notes_on_the_results": {"notes": ["Through its 5 O, Al shares corners with 5 P. Through its 1 C and 3 O, P1 shares corners with 3 Al. Through its 1 C and 3 O, P2 shares corners with 2 Al.", "The formation energy is relative to fcc Al, H₂ molecules, graphite, black P (measured enthalpies usually start from red P or else from white P, which lies higher) and O₂ molecules.", "No moments survive from a start with parallel spins.", "The band gap is direct, at Γ."]}, "run_times": {"relaxation_and_ground_state": ["The learned potential PET-MAD, first guess at the structure, which DFT may not use (80 atoms): 47 s on 4 vCPUs (AMD EPYC).", "r²SCAN+rVV10 single point, 4 runs (80 atoms): from 18 s to 27 s (both of those: 54 k-points) on 16 vCPUs (AMD EPYC), summing to 84 s.", "r²SCAN+rVV10 relaxation, 3 runs (80 atoms): from 20 s (18 k-points, 5 steps) to 31 s (18 k-points, 10 steps) on 16 vCPUs (AMD EPYC), summing to 76 s.", "r²SCAN+rVV10 single point with band energies, 2 runs (80 atoms, 18 k-points): 18 s (bands at 5 k-points) and 44 s (bands at 59 k-points) on 16 vCPUs (AMD EPYC).", "Together these used 62 vCPU-minutes."]}}